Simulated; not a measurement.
{"formula": "FrNa2NbSe4", "space_group": "I-42m", "property": "spin–orbit splittings at the band edges", "method": {"name": "r²SCAN with spin–orbit coupling", "program": "dft", "known_error": "In our tests on 11 semiconductors with no atom heavier than tellurium, r²SCAN's split-off energies were typically 5% under the measured ones (in Carrier and Wei, arXiv:cond-mat/0403409), while its gaps are usually too narrow, and its spin splittings have had only one test against measurement (Sakano et al., arXiv:1205.3005)."}, "notes": ["The bands, and so the gap, were made self-consistent with spin–orbit coupling, with no atom moved.", "Coordinates of k are in the reciprocal axes of the conventional cell.", "The remaining notes are on the crystal's structure and ground state.", "Nearly all the compounds of Fr from which the hull is built are copies of like elements' compounds, so a missing competing phase is likelier than usual.", "The gap in r²SCAN+rVV10 is typically 20 to 30% too narrow, by our tests."], "values": {"r²SCAN_gap_without_the_coupling_eV": 2.04, "r²SCAN_gap_with_the_coupling_eV": 1.97, "valence_top_at": "near k = (0.04, 0.04, 1)", "conduction_bottom_at": "near k = (0.01, 0.01, 1)", "valence_spin_splitting_meV": 6, "conduction_spin_splitting_meV": 0, "conduction_spin_splitting_coefficient_α_eV_Å": "under 0.05"}, "structure": {"cell": {"a": 7.569, "c": 9.253}, "sites": [["Fr", "2a", 0, 0, 0], ["Na", "4d", 0, 0.5, 0.25], ["Nb", "2b", 0, 0, 0.5], ["Se", "8i", 0.1836, 0.1836, 0.35]], "relaxed_in": "r²SCAN+rVV10", "starting_structure": "a guess, made by putting other elements into another crystal's structure, with its cell estimated from like compounds, by learned potentials and a fit to DFT's volumes"}, "ground_state": {"method": "r²SCAN+rVV10", "program": "dft", "energy_above_hull_meV_per_atom": 34, "magnetic_order": "none"}, "notes_on_the_results": {"notes": ["Without the coupling, neither edge is a threefold level that lies clear of the other bands, so no split-off energy is given.", "Spins at the valence edge: the band's two branches lie 6.1 meV apart. The edge lies 0.049 Å⁻¹ from the zone-boundary point k = (0, 0, 1), where time reversal makes them meet, and 3.7 meV higher than the band there. At that point the level is fourfold, or nearly, so no one linear coefficient describes it. In the directions that were tried, a step of 0.004 Å⁻¹ parts the two levels nearest the gap as an α of up to 0.14 eV Å would, which doesn't count.", "Spins at the conduction edge: the band's two branches lie within 1 meV of each other. Near the zone-boundary point k = (0, 0, 1) they have no splitting that is linear in k, or one with a coefficient under 0.05 eV Å. The fit gives about 0.023, which is too small to be resolved here."]}, "run_times": {"this_property": ["r²SCAN single point, 2 runs (8 atoms): 13 s (45 k-points) and 18 s (144 k-points) on 4 vCPUs (AMD EPYC).", "r²SCAN single point with band energies, 3 runs (8 atoms, 45 k-points): from 11 s (bands at 7 k-points) to 22 s (bands at 37 k-points) on 4 vCPUs (AMD EPYC), summing to 47 s.", "r²SCAN+SOC single point with band energies (8 atoms, 45 k-points, with a search for the band edges over many further k-points): 1.9 min on 16 vCPUs (AMD EPYC).", "Together these used 36 vCPU-minutes."]}}